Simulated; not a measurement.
{"formula": "HfCoSi", "space_group": "Cmcm", "property": "orbital make-up of the electronic states", "method": {"name": "r²SCAN, with Löwdin's projections of the states", "program": "our DFT code", "known_error": "In our tests on 61 crystals, our DFT code and VASP agreed within 0.05 eV on a centre and 1 point on a share nine times in ten, but another choice of orbitals often changes a share by 10 to 60% of itself, and typically moves a centre by 0.1 eV, or by 0.3 for an early metal's d and 0.7 for a metal's p."}, "notes": ["Our DFT code projects the states on free atoms' orbitals, made orthogonal by Löwdin's method, and our own script averages over energy, so counts and shares are approximate.", "A shell's centre is the mean energy of the middle 80% of its filled states, over all its element's atoms, and its marks are the means around their 10% and 90% points. Its count includes its share of the bonds, so a formally empty shell has one too.", "Energies are from the Fermi level, and states are counted down to −12 eV, or −17 for Hf 5d and Si 3p. A shell may have gaps between its marks, so its centre is a mean and needn't be a level. Weight in a distant band can pull a mark far out, and the centre too.", "Densities of states are of both spins, and are converged to about 5%, except beside narrow peaks and in dips. Those at the Fermi level are averaged over about 0.1 eV, so beside a steep edge they take in its tail.", "The rest of the states lies in shells that aren't named, such as most elements' outer s, or in no orbital, as between the atoms. Most metals' empty p shells aren't projected on, so their neighbours' counts and shares take in part of that weight.", "These states are calculated without spin–orbit coupling, which would split Hf 5d.", "The remaining notes are on the crystal's structure and ground state.", "r²SCAN puts the magnetic metals Cr, Fe and Co too low in energy beside many of their compounds, so one that has been made can seem unstable, most of all where that element is among its competing phases."], "caution": "The crystal's structure or ground state is in some doubt; see the notes after the results.", "values": {"filled_shells": {"Hf 5d": {"electrons_per_atom": 3.2, "centre_eV": -2.57, "lower_mark_eV": -6.8, "upper_mark_eV": -0.7}, "Co 3d": {"electrons_per_atom": 7.9, "centre_eV": -2.02, "lower_mark_eV": -4.0, "upper_mark_eV": -0.7}, "Si 3p": {"electrons_per_atom": 3.0, "centre_eV": -3.94, "lower_mark_eV": -6.7, "upper_mark_eV": -1.4}}, "states_at_the_fermi_level_per_eV_per_atom": 0.38, "mean_states_per_eV_per_atom_in_ranges_from_the_fermi_level": {"−1.5 to 0 eV": 0.97, "−0.3 to 0 eV": 0.41, "0 to 0.3 eV": 0.41, "0 to 1.5 eV": 0.55}, "shares_at_the_fermi_level_percent": {"Co 3d": 48, "Hf 5d": 31, "Si 3p": 14, "the rest": 7}, "states_at_the_fermi_level_per_eV_per_atom_of_its_element": {"Hf 5d": 0.34, "Co 3d": 0.55, "Si 3p": 0.16}}, "structure": {"cell": {"a": 3.501, "b": 9.55, "c": 5.103}, "sites": [["Hf", "4c", 0, 0.299, 0.25], ["Co", "4a", 0, 0, 0], ["Si", "4c", 0, 0.5848, 0.25]], "relaxed_in": "r²SCAN", "starting_structure": "a calculated one from the Alexandria database"}, "ground_state": {"method": "r²SCAN", "program": "our DFT code", "energy_above_hull_meV_per_atom": 46, "magnetic_order": "none"}, "notes_on_the_results": {"notes": ["Within 1.5 eV of the Fermi level the density of states, per eV and atom and averaged over about 0.1 eV, is highest (1.56) at the lower end of that range. Within 1.5 eV of the Fermi level it is lowest (0.32) at +1.35 eV.", "The remaining notes are on the crystal's structure and ground state.", "The crystal lies 46 meV per atom above another structure of this formula, one from the Materials Project in space group Pnma."]}, "run_times": {"this_property": ["Our DFT code, r²SCAN single point with density of states (6 atoms, 847 k-points, 5,200-point k-mesh for the density of states): 33 s on 16 vCPUs (Intel Xeon)."]}}